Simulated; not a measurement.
{"film": "Ni", "face": "Ni(111)", "precursor": "NiCp(NO)", "co_reactants": ["NH3", "H2"], "abbreviations": {"CpH": "cyclopentadiene, C5H6", "Cp": "cyclopentadienyl, C5H5"}, "about": "A calculated cycle of thermal atomic layer deposition (ALD), in growth on one face of the film itself, so it says nothing of nucleation on another material. Its values are calculated, and use a measurement only where they say so. The precursor and the process may never have been tried, and volatility wasn't calculated. * marks an adsorbed species, (g) a gas and (s) a solid. Formulas show which atoms are joined, and no multiple bonds.", "caveat": "In rev-vdW-DF2's tests of this slab with Cl, CO and an adatom, a finer k-mesh than the energies' moved an energy of adsorption by up to 0.01 eV (0.8%), a wider cell (where the site was the same) by 0.007 eV (0.4%), and more held layers by 0.01 eV (0.6%), where the percentages are of those energies' mean size. r²SCAN+rVV10 makes the clean slab a stronger magnet than rev-vdW-DF2 does (0.81 μB an atom against 0.65), and can stand apart on it: counted from CH₄ and H₂, it puts a C atom 0.48 eV higher, against at most 0.13 on the pure metals without spin.", "series": ["Thermal ALD on Ni(111) with NH3 and then H2, in which the metal's precursor changes", "Thermal ALD on Ni(111) from NiCp(NO), in which the co-reactant changes", "Thermal ALD from NiCp(NO) and NH3 and then H2, in which the film or its face changes"], "conditions": "NiCp(NO) at 10 Pa for 2 s, then NH3 at 100 Pa for 10 s, then H2 at 100 Pa for 10 s, each followed by 5 s in vacuum.", "method": {"slab": "The slab was cut from the crystal at rev-vdW-DF2's lattice (a = 3.497 Å), and is 6.1 Å thick, with its lowest 50% of atoms held. It's a magnet in rev-vdW-DF2, with up to 0.7 μB on an atom, and the learned potentials that proposed its structures take no spin.", "dft": "Plane-wave PAW DFT in our DFT code. Each adsorbed fragment and each step was calculated alone on a slab about 11 to 14 Å wide. Learned potentials proposed poses and paths, and rev-vdW-DF2 gave the structures and the adsorbates' harmonic vibrations. r²SCAN+rVV10, optB88-vdW and RPBE are single points on those. optB88-vdW is close kin to rev-vdW-DF2, so their agreement shows little. RPBE has no dispersion, and can leave a molecule unbound on those structures, which acts as a false barrier to its landing, so its kinetics means little for bulky precursors.", "network": "The steps were listed by rule: the loss of each ligand, the scissions of small fragments, chosen transfers of H and of ligands, and the ways to volatile products. A step outside that list may be faster. A metal complex or silane that any of our cycles doses is taken only in the pose in which it lands, even where a step makes it on the face. Some have a form that is lower by 0.2 to about 2 eV, so such a step can be far too slow. A larger ligand breaks down only by the one or two routes that a rough search with the learned potential PET-MAD found easiest, and takes H in one order. That choice matters: for one Ru precursor, adding other cycles' carbon fragments cut the growth 7 to 600 times, and the precursor's own deposition thousands of times.", "rates": "Harmonic transition-state theory, on the adsorbates' own modes less a saddle's lowest, with those under 50 cm⁻¹ raised to that, and ideal gases with their full entropy. There's no tunnelling, and equivalent paths count once. Diffusion and a molecule's landing in its adsorbed state are assumed to have no barrier. An atom joins or leaves a solid, with no barrier, as a bare adatom. On a flat face a lone one usually lies well above the solid, so the last ligand may leave more easily at a real step or island. A metal atom can also do so with one of the face's O, as at a kink, and in a further run with one halogen. Either can give etching, which may or may not be real. Where DFT's layers of a compound film's own elements, or of Al or Zn, gather into islands, atoms also pass straight between those and the solids, which can speed etching as well as growth, though a step's values are a lone adatom's. Other atoms first have to leave theirs.", "simulation": "Our own mean-field rate equations, with 15 sites a nm² and nothing fitted to measurements, ran from the clean face for up to 100 cycles. Residues can go on building up for thousands, so even a growth that isn't marked as still changing may later fall, or stop. By-products never return, one with a metal, Si or B but no C or H leaves no faster than its vapour pressure in that functional allows (where it isn't also a reactant, and the calculated solids and 100 Pa of O2 can make it up; RPBE's is often many powers of ten above the others', and can give false etching), and the face keeps its structure. In a cycle, residues stay on top and block the face, and a solid that their chemical potentials favour is only noted. The precursor was also run by itself, on the steps that all its cycles on this face share, and once more with its metal's carbides, nitrides, oxides and phosphides free to grow and one atomic layer of the film within reach. Any carbon of its own can also become graphite, with no barrier, in a third such run, and in no other. In those three its own O, and its N except on a nitride, are crowded as its other fragments are. No other solid has a surface of its own, so the model can miss the growth of an oxide that ends a real window. The cycles ended sooner only where they repeated exactly, or were very slow to integrate. Any others are marked as still changing if their deposit varied by over 5% plus 0.005 atoms a nm² in the last 30, unless they swing. A swing's mean can depend on the time steps. Bare foreign adatoms that are under 1e-20 a site name no solid, unless the face also holds islands of them, or bare carbon chains.", "crowding": "A fragment's binding weakens as in DFT's layers of it, or of one with the same two or more atoms other than H, and steeply beyond the densest, which a small cell can make too sharp for a large ligand. Any other, and NH3, is raised by the layer's spreading pressure times its van der Waals footprint, and if it's volatile by at most its binding. Any attraction in DFT's layers is left out, unless single atoms gather into islands. A gas with a calculated vapour pressure counts as volatile above 1e-4 Pa, a sharp switch that can itself start or stop the growth. Only this cycle's own layers lend their curves, so another cycle on this face may crowd the same fragment differently. A molecule that may lie on top of the layer takes almost no room, so one that evaporates slowly can pile up past a layer. A metal complex's saddle is raised as its reactants are, and any other by the mean of its two sides. There are no hydrogen bonds between unlike species, so NH3 and H2O are hindered too much. In 5678 of our rev-vdW-DF2 calculations of a fragment or a saddle in a layer of another, made after this rule was chosen, the mean rise was 0.52 eV, and 0.80 eV by this rule, whose mean error was 0.50 eV (77% of the rises' mean size). 40% of those layers were of O, CO, Cl or F, and 75% on pure metals. A full layer can jam, since a step's products need their whole size in it, which can give a false lack of growth. Growth can be very sensitive to those sizes: making one residue 7% smaller cut one cycle's a hundredfold, and giving fragments that differ only in H their own sizes, in place of one, moved some onsets by over 200 K, in several functionals alike. The model also assumes that H crowds only H, that bare metal atoms crowd only each other, that a co-reactant's own O, N, halogen, Si, B, Al or Zn species crowd only each other (but for O beside a halide or oxide precursor), and that all the rest crowd each other. In DFT's layers those groups do crowd each other. The assumption stands in for a real layer's defects and for reactions on top of it, so the groups' amounts can add up to more than a real face holds. One further run has a single group. Where a layer was calculated in two cells, and its lone fragment binds more strongly in the wider one than in the narrower, that gain is left out, as is any smaller repulsion."}, "checks_against_measurements": ["This model missed our pass mark against published processes (70% of each outcome right, and temperatures within 50 K, better than guessing their median and 75% in order). So did an earlier version, whose cases guided its changes. It ran at its own doses, on flat faces, and is fitted to no case, but wasn't built blind to any. Growth counted, self-limited or not, at any temperature that the paper tried, unless one foreign solid stayed favoured. The figures are rev-vdW-DF2's. Its new cases are too few for a pass. Of 6 processes that grew the metal, it grew it in 3, but all of those are just old cases with one more dose. In 6 that grew an oxide or a nitride, it grew no metal, but nothing else either. For 7 precursors, its temperatures of decomposition were a mean 219 K from the published ones (42% of the absolute temperature; +162 K with its sign), or 120 K (23%; +40 K) if their carbon can become graphite, against 85 K for guessing their median. Many of the published ones are only upper bounds, and one is disputed. On the old cases, which are no test of the changes, it grew the metal in 19 of the 24 that did (RPBE in 4, and rev-vdW-DF2 in 2 if every adsorbate crowds every other), and wrongly in 3 of the 11 that didn't. It was off by 78 K (16%; +58 K) in 18 lowest reported temperatures of growth, against 47 K for guessing, and by 267 K (50%; +255 K) in 8 of decomposition, or 126 K (24%; +37 K) with graphite, against 86 K. Temperatures outside 50 to 650 °C count as those ends, and without graphite 9 of the 15 precursors didn't decompose below 650 °C. Most of the processes that grew the metal burn the ligands of Ru, Rh or Ir, and none confirms the model's growth from a chloride, or of a silicide or an aluminide.", "The model also missed our pass mark on published processes for Co, Cu, Ni, Pt, W and four nitrides, with no silicide or aluminide among them. They were listed beforehand, but the model was then changed after runs on closely related cycles, and a few weren't calculated. In rev-vdW-DF2 it grew the metal in 13 of 15 that did (7 if every adsorbate crowds every other, and 4 in RPBE), though two of those were only a Cu precursor's own decomposition. The count stayed at 13 until more of nitrogen's steps were added, which made it 14, but that came after these results had been seen, so the gain is no test. It grew the metal in just 2 of 12 more that had been set aside as poorer tests. It grew a conducting nitride in 2 of 10 that did, and only from 450 °C. Of 28 that gave an oxide, another nitride or nothing, it wrongly grew the conductor in 11 (4 with that crowding), and nothing in 14. With O₂ or O₃ as the only co-reactant, all 12 processes of Co, Cu, Ni and W really gave oxides, but it gave the metal in 7. It was off by a mean 122 K (23% of the absolute temperature; +89 K with its sign) in 11 lowest reported temperatures of growth, most of all on the nitrides, against 79 K for guessing their median. In 11 temperatures of decomposition, many only bounds and none on Cu or Ni, it was off by 264 K (51%; +264 K), or 135 K (26%; +84 K) with graphite, against 66 K. Those figures count as 650 °C the 2 that didn't grow below that, and the 7 that didn't decompose (1 with graphite).", "Against the tabulated enthalpies of 26 whole reactions of 12 precursors (halides, carbonyls and RuO₄), for each molecule of precursor, the mean absolute error was 1.57 eV (47% of the mean size) in rev-vdW-DF2, 1.59 (47%) in r²SCAN+rVV10, 1.94 (57%) in optB88-vdW and 1.76 (52%) in RPBE. Every one was too far uphill in every method, so the methods' spread doesn't show this error. VASP repeated three of them in all but RPBE, and was a further 0.05 to 0.36 eV uphill (2% to 13% of the error). In rev-vdW-DF2, 93 differences between them of over 0.3 eV (5.1 on average) were 15% off, and 95% had the right sign. So rev-vdW-DF2 missed our pass mark (0.5 eV and 15%). For 3 that burn two precursors' ligands, the mean absolute error was 5.53 eV (8.9% of the mean size) in rev-vdW-DF2, 4.46 (7.1%) in r²SCAN+rVV10, 5.67 (9.1%) in optB88-vdW and 4.88 (7.8%) in RPBE. So rev-vdW-DF2 missed our pass mark (the same).", "Against 15 barriers of small molecules on Ru, Rh, Ir and NiAl, derived from measurements (three are those of functionals that match molecular beams, one of them RPBE), the mean absolute error was 0.41 eV (46% of the mean size) in rev-vdW-DF2, 0.50 (55%) in r²SCAN+rVV10, 0.35 (39%) in optB88-vdW and 0.16 (18%) in RPBE. On average rev-vdW-DF2 put the 7 from the gas 0.56 eV (77%) too low, the 5 splittings on the surface 0.29 eV (31%) too low and the 3 recombinations 0.28 eV (22%) too high. In rev-vdW-DF2, 29 differences between them of over 0.2 eV (0.87 on average) were 58% off, and 86% had the right sign. So rev-vdW-DF2 missed our pass mark (0.2 eV and 25%, with differences under 50% off and 85% right in sign). RPBE met it. Trends between faces are barely tested. No measured case had a halogen, a precursor or a large ligand, or was on Mo or a silicide.", "Against 9 binding energies of H, O and small molecules on Ru, Rh and Ir, derived from measurements, the mean absolute error was 0.33 eV (29% of the mean size) in rev-vdW-DF2, 0.49 (43%) in r²SCAN+rVV10, 0.33 (29%) in optB88-vdW and 0.29 (25%) in RPBE. In rev-vdW-DF2, all of them were too strong. RPBE's error is mostly that of NH₃ and two alkanes, which it binds too weakly or not at all. In rev-vdW-DF2, 7 differences between them of over 0.2 eV (0.61 on average) were 25% off, and 100% had the right sign. So rev-vdW-DF2 missed our pass mark (0.2 eV and 25%, with differences under 50% off and 85% right in sign). Trends between faces are barely tested. No measured case had a halogen, a precursor or a large ligand, or was on Mo or a compound."], "this_network": {"fragments": 83, "steps": {"with a saddle": 120, "with an estimated top": 2}, "layers": 18}, "how_steps_are_given": "Each functional's list is the reaction energy and the barrier (electronic, in eV), and log10 of the rate constant per second at 200, 300 and 400 °C. All are for the bare face, and count from reactants that lie apart, so crowding changes them. A rate is the constant times each reactant's coverage, and a landing's is for one site at its dose's pressure. The bonds and the prefactor are rev-vdW-DF2's, and the prefactor goes with the electronic barrier at 300 °C. The lists of fastest steps rank only scissions, chosen transfers and desorption, and not additions or most other reverse steps, which may be faster.", "cycle": {"simulation": "rev-vdW-DF2's at 350 °C", "outcome": "self-limited growth", "its last cycle's balance for each Ni atom, to two figures, without traces but with side reactions, which an endless supply of gas can make huge": "NiCp(NO)(g) + 34 NH3(g) → Ni(s) + 0.095 CO2(g) + 4.6 HCN(g) + 0.24 CO(g) + 51 H2(g) + 15 N2(g) + 0.38 NO(g) + 0.18 H2O(g)", "route": "One closed route along that cycle's net flows, for one unit of Ni. Others run beside it, so its net reaction needn't be the balance. On balance this route takes up no H2.", "net": {"reaction": "NiCp(NO)(g) + 5 NH3(g) → Ni(s) + 5 HCN(g) + 15/2 H2(g) + NO(g)", "electronic energy, and free energy at 200, 300 and 400 °C with each gas at 1 bar, in eV": {"rev-vdW-DF2": [11.08, 4.43, 3.41, 2.37], "r²SCAN+rVV10": [12.0, 5.34, 4.33, 3.29], "optB88-vdW": [10.46, 3.8, 2.79, 1.75], "RPBE": [10.5, 3.85, 2.83, 1.8]}, "agreement": "The functionals agree on the sign at 300 °C, where they differ by up to 1.54 eV, or 46% of its mean size.", "by_other_methods": {"about": "Enthalpy at 298 K, partly from measurement. The gases and the solid's free atoms are in each method, in Gaussians, with rev-vdW-DF2's vibrations. The atoms condense by their elements' measured enthalpies of sublimation (CRC Handbook, 2000), and a compound forms from its elements in rev-vdW-DF2. It has no spin–orbit coupling, whose lowering of a heavy atom would put deposition further downhill. No rate or simulation uses it. Against the tabulated enthalpies of 12 reductions of gaseous halides and oxides by H₂, the mean absolute error was 0.46 eV (20% of the mean size) in ωB97M-V, 0.55 (23%) in ωB97M(2) and 0.35 (15%) in CCSD(T). So ωB97M-V missed our pass mark (0.5 eV and 15%). On the 26 reactions by which the slabs' methods were checked, the mean absolute error was 0.72 eV (21% of the mean size) in ωB97M-V, 0.85 (25%) in ωB97M(2) and 0.32 (9.4%) in CCSD(T). On the 3 that burn ligands, the mean absolute error was 1.68 eV (2.7% of the mean size) in ωB97M-V, 1.68 (2.7%) in ωB97M(2) and 0.32 (2.1%) in CCSD(T) (on the 1 that gave a value). No scored case had Rh or Ir. The double hybrid ωB97M(2) can break down on Ni and Co complexes: it gives 4.0 eV for Ni(CO)4 → Ni + 4 CO, over twice CCSD(T)'s 1.9. No scored case had Co.", "enthalpy_at_25_°C_eV": {"CCSD(T)": 8.62, "ωB97M-V": 7.94, "ωB97M(2)": 9.31}}}, "doses": [{"dose": "NiCp(NO)", "sum": "NiCp(NO)(g) → Ni(s) + CCHCCHC* + 3/2 H2(g) + NO(g)", "steps": [{"step": "NiCp(NO)(g) → NiCp(NO)*", "rev-vdW-DF2": [-2.17, 0.0, 3.8, 3.8, 3.7], "r²SCAN+rVV10": [-2.57, 0.0, 3.8, 3.8, 3.7], "optB88-vdW": [-2.23, 0.0, 3.8, 3.8, 3.7], "RPBE": [-0.56, 0.0, 3.8, 3.8, 3.6]}, {"step": "NiCp(NO)* → Ni(Cp)* + NO*", "rev-vdW-DF2": [-0.26, 0.44, 8.9, 9.7, 10.3], "r²SCAN+rVV10": [-0.06, 0.52, 8.1, 9.1, 9.7], "optB88-vdW": [-0.25, 0.44, 8.9, 9.7, 10.3], "RPBE": [-0.53, 0.38, 9.6, 10.3, 10.8], "bonds_at_the_saddle": "Ni–N 2.29 Å", "log10_prefactor": 13.6}, {"step": "Ni(Cp)* → Ni* + (Cp)*", "rev-vdW-DF2": [0.13, 0.41, 8.2, 8.8, 9.2], "r²SCAN+rVV10": [0.18, 0.49, 7.2, 8.0, 8.6], "optB88-vdW": [0.22, 0.5, 7.1, 7.9, 8.5], "RPBE": [0.79, 1.14, 0.3, 2.3, 3.7], "bonds_at_the_saddle": "Ni–C 2.63 Å", "log10_prefactor": 12.3}, {"step": "(Cp)* → CHCHCHCHCH*", "rev-vdW-DF2": [0.52, 0.9, 3.6, 5.2, 6.3], "r²SCAN+rVV10": [0.49, 0.91, 3.6, 5.1, 6.3], "optB88-vdW": [0.61, 0.97, 2.9, 4.6, 5.8], "RPBE": [0.7, 1.02, 2.4, 4.2, 5.4], "bonds_at_the_saddle": "C–C 2.04 Å", "log10_prefactor": 13.2}, {"step": "CHCHCHCHCH* → CHCHCCHCH* + H*", "rev-vdW-DF2": [-0.2, 0.35, 10.6, 11.0, 11.4], "r²SCAN+rVV10": [-0.29, 0.24, 11.8, 12.1, 12.2], "optB88-vdW": [-0.19, 0.39, 10.2, 10.7, 11.1], "RPBE": [-0.16, 0.39, 10.1, 10.7, 11.1], "bonds_at_the_saddle": "C–H 1.65 Å", "log10_prefactor": 14.1}, {"step": "CHCHCCHCH* → CHCHCCHC* + H*", "rev-vdW-DF2": [0.1, 0.72, 6.6, 7.8, 8.6], "r²SCAN+rVV10": [0.14, 0.75, 6.3, 7.5, 8.4], "optB88-vdW": [0.15, 0.77, 6.0, 7.3, 8.2], "RPBE": [0.17, 0.8, 5.7, 7.0, 7.9], "bonds_at_the_saddle": "C–H 1.79 Å", "log10_prefactor": 14.1}, {"step": "CHCHCCHC* → CCHCCHC* + H*", "rev-vdW-DF2": [0.12, 0.75, 6.4, 7.6, 8.4], "r²SCAN+rVV10": [0.19, 0.8, 5.8, 7.1, 8.0], "optB88-vdW": [0.17, 0.81, 5.8, 7.1, 8.0], "RPBE": [0.2, 0.84, 5.4, 6.8, 7.8], "bonds_at_the_saddle": "C–H 1.80 Å", "log10_prefactor": 14.2}, {"step": "NO* → NO(g)", "rev-vdW-DF2": [2.66, 2.66, -10.9, -6.1, -2.8], "r²SCAN+rVV10": [2.56, 2.56, -9.8, -5.2, -2.0], "optB88-vdW": [2.6, 2.6, -10.2, -5.5, -2.3], "RPBE": [1.96, 1.96, -3.5, 0.0, 2.5], "log10_prefactor": 17.3}, {"step": "2 H* → H2*, with no saddle by assumption", "times": "3/2", "note": "Many starts of H2* fell apart as they relaxed on the learned potential PET-MAD, so the simulation lets it split and rejoin with no saddle, beside any path that has one. DFT didn't test that.", "reaction_energy_eV": {"rev-vdW-DF2": 0.82, "r²SCAN+rVV10": 0.85, "optB88-vdW": 0.79, "RPBE": 0.76}}, {"step": "H2* → H2(g)", "times": "3/2", "rev-vdW-DF2": [0.26, 0.26, 11.8, 12.2, 12.4], "r²SCAN+rVV10": [0.35, 0.35, 10.9, 11.4, 11.7], "optB88-vdW": [0.2, 0.2, 12.5, 12.7, 12.9], "RPBE": [0.0, 0.0, 13.0, 13.1, 13.1], "log10_prefactor": 14.4}, {"step": "Ni* → Ni(s)", "reaction_energy_eV": {"rev-vdW-DF2": -1.17, "r²SCAN+rVV10": -1.26, "optB88-vdW": -1.11, "RPBE": -1.05}}]}, {"dose": "NH3", "sum": "CCHCCHC* + 5 NH3(g) → 5 HCN(g) + 6 H2(g)", "steps": [{"step": "CCHCCHC* → CCHC* + CHC*", "rev-vdW-DF2": [0.48, 1.47, -1.6, 1.1, 3.0], "r²SCAN+rVV10": [0.52, 1.54, -2.3, 0.5, 2.5], "optB88-vdW": [0.52, 1.48, -1.6, 1.1, 2.9], "RPBE": [0.51, 1.53, -2.2, 0.6, 2.6], "bonds_at_the_saddle": "C–C 2.15 Å", "log10_prefactor": 14.0}, {"step": "CCHC* → CHC* + C*", "rev-vdW-DF2": [0.23, 1.26, 0.3, 2.6, 4.2], "r²SCAN+rVV10": [0.21, 1.19, 1.1, 3.3, 4.8], "optB88-vdW": [0.25, 1.28, 0.1, 2.5, 4.1], "RPBE": [0.34, 1.33, -0.3, 2.1, 3.8], "bonds_at_the_saddle": "C–C 2.03 Å", "log10_prefactor": 13.8}, {"step": "NH3(g) → NH3*", "times": "5", "rev-vdW-DF2": [-0.98, 0.0, 5.3, 5.2, 5.2], "r²SCAN+rVV10": [-1.05, 0.0, 5.3, 5.2, 5.2], "optB88-vdW": [-0.99, 0.0, 5.3, 5.2, 5.2], "RPBE": [-0.47, 0.0, 5.3, 5.2, 5.2]}, {"step": "CHC* → CH* + C*", "times": "2", "rev-vdW-DF2": [0.44, 1.3, -0.6, 1.7, 3.4], "r²SCAN+rVV10": [0.66, 1.51, -2.8, -0.1, 1.8], "optB88-vdW": [0.42, 1.31, -0.7, 1.6, 3.3], "RPBE": [0.5, 1.35, -1.1, 1.3, 3.1], "bonds_at_the_saddle": "C–C 1.96 Å", "log10_prefactor": 13.2}, {"step": "CH* → C* + H*", "times": "2", "rev-vdW-DF2": [0.43, 1.3, 0.7, 3.0, 4.5], "r²SCAN+rVV10": [0.42, 1.27, 1.0, 3.2, 4.7], "optB88-vdW": [0.48, 1.36, 0.1, 2.5, 4.1], "RPBE": [0.58, 1.43, -0.7, 1.8, 3.5], "bonds_at_the_saddle": "C–H 1.73 Å", "log10_prefactor": 14.4}, {"step": "NH3* + N* → NH2* + NH*", "times": "5", "rev-vdW-DF2": [-0.27, 0.93, 3.7, 5.1, 6.2], "r²SCAN+rVV10": [-0.42, 0.9, 4.0, 5.3, 6.3], "optB88-vdW": [-0.25, 0.94, 3.6, 5.1, 6.1], "RPBE": [-0.13, 0.98, 3.1, 4.7, 5.7], "bonds_at_the_saddle": "N–H 1.16 Å, N–H 1.55 Å", "log10_prefactor": 13.3}, {"step": "NH2* → NH* + H*", "times": "5", "rev-vdW-DF2": [-0.38, 0.74, 7.2, 8.2, 9.0], "r²SCAN+rVV10": [-0.31, 0.8, 6.5, 7.7, 8.5], "optB88-vdW": [-0.32, 0.82, 6.3, 7.5, 8.3], "RPBE": [-0.23, 0.87, 5.7, 7.0, 8.0], "bonds_at_the_saddle": "N–H 1.36 Å", "log10_prefactor": 14.7}, {"step": "NH* → H* + N*", "times": "10", "rev-vdW-DF2": [0.29, 1.37, 0.8, 3.1, 4.7], "r²SCAN+rVV10": [0.36, 1.47, -0.3, 2.2, 3.9], "optB88-vdW": [0.32, 1.43, 0.2, 2.6, 4.3], "RPBE": [0.35, 1.4, 0.5, 2.8, 4.4], "bonds_at_the_saddle": "N–H 1.39 Å", "log10_prefactor": 15.1}, {"step": "C* + N* → CN*", "times": "5", "rev-vdW-DF2": [-0.42, 1.44, -1.7, 1.0, 2.8], "r²SCAN+rVV10": [-0.78, 1.46, -1.9, 0.7, 2.6], "optB88-vdW": [-0.45, 1.45, -1.8, 0.9, 2.7], "RPBE": [-0.55, 1.4, -1.2, 1.3, 3.1], "bonds_at_the_saddle": "C–N 1.88 Å", "log10_prefactor": 13.6}, {"step": "CN* + H* → HCN*", "times": "5", "rev-vdW-DF2": [-0.07, 1.0, 3.3, 5.2, 6.5], "r²SCAN+rVV10": [0.06, 1.1, 2.3, 4.3, 5.7], "optB88-vdW": [-0.07, 1.02, 3.1, 5.0, 6.3], "RPBE": [-0.09, 1.0, 3.3, 5.2, 6.5], "bonds_at_the_saddle": "C–H 1.66 Å", "log10_prefactor": 13.9}, {"step": "HCN* → HCN(g)", "times": "5", "rev-vdW-DF2": [1.7, 1.7, -0.9, 2.2, 4.3], "r²SCAN+rVV10": [1.92, 1.92, -3.2, 0.3, 2.7], "optB88-vdW": [1.55, 1.55, 0.7, 3.5, 5.4], "RPBE": [0.83, 0.83, 8.3, 9.8, 10.8], "log10_prefactor": 17.1}, {"step": "2 H* → H2*, with no saddle by assumption", "times": "6", "values": "as above"}, {"step": "H2* → H2(g)", "times": "6", "values": "as above"}]}]}, "competing_reactions": {"fastest_steps_of_each_reactant_and_ligand": {"NiCp(NO)*": [{"step": "NiCp(NO)* → Ni(Cp)* + NO*", "values": "as above"}, {"step": "NiCp(NO)* → Ni(NO)* + (Cp)*", "note": "Its top isn't a converged saddle, but is held where a learned potential's was.", "rev-vdW-DF2": [-0.12, 6.8, 7.7, 8.4], "r²SCAN+rVV10": [-0.04, 0.76, 5.0, 6.3, 7.1], "optB88-vdW": [-0.01, 0.73, 5.3, 6.5, 7.3], "RPBE": [0.45, 1.37, -1.5, 0.9, 2.6], "log10_prefactor": 12.9}, {"step": "NiCp(NO)* → Ni(cyclo[CCHCHCHCH])(NO)* + H*", "rev-vdW-DF2": [-0.58, 0.76, 6.3, 7.5, 8.3], "r²SCAN+rVV10": [-0.47, 0.86, 5.3, 6.6, 7.6], "optB88-vdW": [-0.4, 0.89, 5.0, 6.4, 7.4], "RPBE": [0.21, 1.11, 2.7, 4.4, 5.7], "bonds_at_the_saddle": "C–H 1.61 Å", "log10_prefactor": 14.2}, {"step": "NiCp(NO)* → NiCp(NO)(g)", "rev-vdW-DF2": [2.17, 2.17, -5.4, -1.5, 1.2], "r²SCAN+rVV10": [2.57, 2.57, -9.6, -5.0, -1.7], "optB88-vdW": [2.23, 2.23, -6.1, -2.0, 0.8], "RPBE": [0.56, 0.56, 11.8, 12.7, 13.1], "log10_prefactor": 17.6}], "NH3*": [{"step": "NH3* → NH3(g)", "rev-vdW-DF2": [0.98, 0.98, 5.8, 7.3, 8.4], "r²SCAN+rVV10": [1.05, 1.05, 5.0, 6.7, 7.9], "optB88-vdW": [0.99, 0.99, 5.7, 7.3, 8.4], "RPBE": [0.47, 0.47, 11.1, 11.8, 12.2], "log10_prefactor": 15.9}, {"step": "NH3* + N* → NH2* + NH*", "values": "as above"}, {"step": "NH3* + O* → NH2* + OH*", "rev-vdW-DF2": [0.24, 1.02, 3.0, 4.7, 5.9], "r²SCAN+rVV10": [-0.02, 0.79, 5.3, 6.7, 7.6], "optB88-vdW": [0.25, 1.0, 3.1, 4.8, 6.1], "RPBE": [0.4, 1.07, 2.4, 4.3, 5.6], "bonds_at_the_saddle": "N–H 2.39 Å, H–O 0.98 Å", "log10_prefactor": 13.6}, {"step": "NH3* → NH2* + H*", "rev-vdW-DF2": [0.02, 1.26, 0.5, 2.5, 4.0], "r²SCAN+rVV10": [-0.06, 1.28, 0.3, 2.4, 3.9], "optB88-vdW": [0.07, 1.32, -0.2, 2.0, 3.5], "RPBE": [0.22, 1.45, -1.5, 0.9, 2.6], "bonds_at_the_saddle": "N–H 1.50 Å", "log10_prefactor": 13.6}], "H2*": [{"step": "H2* → 2 H*", "rev-vdW-DF2": [-0.82, 0.07, 13.0, 13.1, 13.1], "r²SCAN+rVV10": [-0.85, 0.07, 13.0, 13.1, 13.1], "optB88-vdW": [-0.79, 0.1, 12.8, 12.9, 12.9], "RPBE": [-0.76, 0.09, 12.9, 13.0, 13.0], "bonds_at_the_saddle": "H–H 1.13 Å", "log10_prefactor": 13.7}, {"step": "H2* → H2(g)", "values": "as above"}], "(Cp)*": [{"step": "(Cp)* → CHCHCHCHCH*", "values": "as above"}, {"step": "(Cp)* → cyclo[CCHCHCHCH]* + H*", "rev-vdW-DF2": [0.67, 1.19, 2.2, 4.2, 5.6], "r²SCAN+rVV10": [0.68, 1.25, 1.6, 3.7, 5.1], "optB88-vdW": [0.72, 1.24, 1.6, 3.7, 5.2], "RPBE": [0.74, 1.28, 1.2, 3.4, 4.9], "bonds_at_the_saddle": "C–H 1.89 Å", "log10_prefactor": 14.7}], "NO*": [{"step": "NO* → N* + O*", "rev-vdW-DF2": [-1.03, 1.33, -0.9, 1.5, 3.2], "r²SCAN+rVV10": [-1.31, 1.22, 0.2, 2.4, 4.0], "optB88-vdW": [-1.06, 1.3, -0.6, 1.7, 3.4], "RPBE": [-0.76, 1.55, -3.2, -0.5, 1.5], "bonds_at_the_saddle": "N–O 1.67 Å", "log10_prefactor": 13.1}, {"step": "NO* → NO(g)", "values": "as above"}]}, "the_precursor_alone": {"about": "One dose and purge of the precursor on the clean face at 400 °C, in rev-vdW-DF2's simulation.", "gases_given_off_less_taken_up_per_nm2": {"H2(g)": 4.8, "NiCp(NO)(g)": -3.5, "NO(g)": 3.5, "C2H2(g)": 0.11, "CO(g)": 0.035, "N2(g)": 0.014, "CpH(g)": 0.0079}, "left_on_each_nm2": {"CCHCHC*": 1.8, "CCHCCHC*": 0.94, "CCHC*": 0.83, "CHCCHC*": 0.72}, "one_of_its_routes": "NiCp(NO)(g) → Ni(s) + CCHCCHC* + 3/2 H2(g) + NO(g)", "steps": [{"step": "NiCp(NO)(g) → NiCp(NO)*", "values": "as above"}, {"step": "NiCp(NO)* → Ni(Cp)* + NO*", "values": "as above"}, {"step": "Ni(Cp)* → Ni* + (Cp)*", "values": "as above"}, {"step": "(Cp)* → CHCHCHCHCH*", "values": "as above"}, {"step": "CHCHCHCHCH* → CHCHCCHCH* + H*", "values": "as above"}, {"step": "CHCHCCHCH* → CHCHCCHC* + H*", "values": "as above"}, {"step": "CHCHCCHC* → CCHCCHC* + H*", "values": "as above"}, {"step": "NO* → NO(g)", "values": "as above"}, {"step": "2 H* → H2*, with no saddle by assumption", "times": "3/2", "values": "as above"}, {"step": "H2* → H2(g)", "times": "3/2", "values": "as above"}, {"step": "Ni* → Ni(s)", "values": "as above"}]}, "by_thermodynamics": {"about": "Each reactant's most favourable overall reaction by itself or with the film, whatever its rate, among the calculated solids and this network's gases, by rev-vdW-DF2's free energy at 300 °C.", "NiCp(NO)": {"reaction": "NiCp(NO)(g) → Ni(s) + 13/4 C(s) + 1/2 CO2(g) + 1/2 N2(g) + 5/4 CH4(g)", "electronic energy, and free energy at 200, 300 and 400 °C with each gas at 1 bar, in eV": {"rev-vdW-DF2": [-4.15, -4.89, -5.03, -5.16], "r²SCAN+rVV10": [-4.46, -5.2, -5.34, -5.47], "optB88-vdW": [-4.29, -5.02, -5.16, -5.29], "RPBE": [-3.62, -4.35, -4.49, -4.63]}, "agreement": "The functionals agree on the sign at 300 °C, where they differ by up to 0.85 eV, or 17% of its mean size."}, "NH3": {"reaction": "NH3(g) → 3/2 H2(g) + 1/2 N2(g)", "electronic energy, and free energy at 200, 300 and 400 °C with each gas at 1 bar, in eV": {"rev-vdW-DF2": [0.84, -0.01, -0.12, -0.24], "r²SCAN+rVV10": [0.99, 0.14, 0.03, -0.09], "optB88-vdW": [0.77, -0.08, -0.19, -0.31], "RPBE": [0.8, -0.05, -0.16, -0.28]}, "agreement": "The functionals disagree on the sign at 300 °C, where they differ by up to 0.22 eV, or 176% of its mean size."}, "H2": "none"}, "decomposition_in_the_gas": {"method": "Single points in Gaussian bases in our DFT code, on PBE0-D3(BJ) structures, for the single steps that a search with the learned potential OrbMol-v2 found likeliest. Saddles have transition-state theory's rates, and bonds that break without one a ceiling, from rejoining at every collision. The rates are for 10 Pa of the vapour in 100 Pa of N2, and are forward ones alone, so less is lost where the products rejoin. Surfaces, chains and routes of several steps aren't counted, and can be far faster. Against 5 measured rates of silanes' and aluminium alkyls' eliminations at high pressure, the rates were off by a mean factor of 18.1 in ωB97M-V, 19.8 in PBE0-D3(BJ) and 86.0 in r²SCAN-D4. As free-energy barriers, in ωB97M-V, 8 differences between them of over 0.2 eV (0.68 on average) were 29% off, and 100% had the right sign. So ωB97M-V missed our pass mark (tenfold, with differences under 50% off and 85% right in sign). No transition metal's rate was checked, nor the slowing at low pressure. These rates aren't in the simulation.", "NiCp(NO)": {"fastest_at_400_°C": "NiCp(NO) → NiCp + NO", "doubts": ["Some of these results are doubtful; see the notes after them."], "log10 of a ceiling on the calculated channels' forward rate per second at 200, 300 and 400 °C": {"ωB97M-V": [-5.5, -1.3, 1.3], "PBE0-D3(BJ)": [-10.2, -5.0, -1.4], "r²SCAN-D4": [-22.2, -14.8, -9.7], "ωB97M(2)": [-17.9, -11.3, -6.7], "CCSD(T)": [-17.3, -10.8, -6.3]}, "notes_on_the_results": {"doubts": ["ωB97M-V's energy of NiCp(NO) → NiCp + NO is 108 kJ/mol below CCSD(T)'s 351 (both electronic), so the main value is unsure."]}}, "NH3": {"fastest_at_400_°C": "NH3 → NH2 + H", "log10 of a ceiling on the calculated channels' forward rate per second at 200, 300 and 400 °C": {"ωB97M-V": [-38.2, -29.6, -23.6], "PBE0-D3(BJ)": [-36.8, -28.6, -22.7], "r²SCAN-D4": [-36.3, -28.1, -22.3], "ωB97M(2)": [-38.4, -29.8, -23.8], "CCSD(T)": [-37.9, -29.4, -23.5]}}, "H2": {"fastest_at_400_°C": "H2 → 2 H", "log10 of a ceiling on the calculated channels' forward rate per second at 200, 300 and 400 °C": {"ωB97M-V": [-39.8, -31.6, -25.8], "PBE0-D3(BJ)": [-38.0, -30.1, -24.5], "r²SCAN-D4": [-39.4, -31.3, -25.6], "ωB97M(2)": [-39.8, -31.6, -25.8], "CCSD(T)": [-40.2, -31.9, -26.1]}}}}, "simulated_growth": {"about": "Simulated every 25 °C. Growth is the metal's atoms a nm² in the last cycle, and counts from 0.15. It's unlimited, as in chemical vapour deposition, if it's over 30 or if a dose of the precursor by itself still deposits over a quarter as much after 200 to 1,900 s of it, on the shared steps, which lack any traps or routes that this cycle's add. That deposit may then still be changing, by tenfold or more. What one reactant deposits otherwise is named at about that share, and etching is a net loss of the metal. Such rates assume an endless supply of gas. Self-limited growth needn't be saturated, since the cycle may clear the residues that stop a reactant by itself. A window is where growth is self-limited, the metal's share of the deposit is within 9 at.% of the film's, the precursor doesn't go on depositing with its residues, and no foreign solid is named. One is named only if it's favoured at the end of every dose (in unlimited growth, of the precursor's), among the elements and the incomplete set of compounds, nearly all binary, that were calculated. The face also has to hold over one atom a nm² of each of its foreign elements, even if only in whole ligands, so a solid may be favoured within a window too. Of several, the one that gains most for each of its atoms is named, though another may be more stable. All four functionals put every checked deposition from a halide, a carbonyl or RuO4 too far uphill, by about half of its enthalpy's mean size, so a lack of growth, or etching, may be false even where they agree.", "doubt": "With no Hubbard U, rev-vdW-DF2 forms NiO from its elements with a static energy of -1.50 eV, 40% less in size than r²SCAN+rVV10's -2.51, so it may miss an oxide. The precursor's carbon has no sink in the model's main runs, so any that stays shuts the face, and limits the growth by assumption. A lack of deposition by the precursor alone, or a window's upper end, is therefore no sign that it's stable. In the other limit, if its carbon can also become graphite with no barrier, which may be too easy, the precursor alone first goes on depositing at 300 °C in rev-vdW-DF2. Only bare C atoms and chains become graphite, so any other fragments can jam the face, and delay that by over 100 K.", "rev-vdW-DF2": {"outcomes": {"50 to 100 °C": "no growth of Ni", "125 to 175 °C": "no growth of Ni, with solid C favoured", "200 to 250 °C": "self-limited growth, with solid C favoured", "275 to 575 °C": "self-limited growth", "600 to 650 °C": "self-limited growth; the precursor by itself deposits more if its residues can form Ni3C (which is unstable to its elements at 300 °C, and so stands for an impure film)"}, "°C": [100, 150, 200, 250, 300, 350, 400], "Ni in a cycle": [0, 0, 0.4, 2.9, 2.9, 3.2, 3.9], "Ni from the precursor alone, with no sink for its carbon": [0, 0, 0, 0, 0, 0, 0.005], "Ni from the precursor alone, if its residues can form solids, and its carbon graphite, with no barrier": [0, 0, 0, 0.007, 2.0, 4.2, 8.6], "still_changing_in_the_last_cycle": "150 °C", "earlier_cycles_that_did_grow_where_the_last_doesn't,_if_ten_or_more": {"100 °C": 10, "125 °C": 10}, "C left in broken ligands by its first dose": [7.3, 8.4, 10, 12, 14, 17, 17], "at_175_°C_where_the_cycles_give_no_growth": {"left_on_each_nm2": {"NO*": 6.3, "N*": 4.4, "CCHCHC*": 0.86, "NH*": 0.39}, "most_limiting_step": "NH3* + N* → NH2* + NH*, in the dose and purge of NH3. Its barrier on the bare face is 0.93 eV. Made ten times faster both ways, it raises the growth a few cycles later from 0.1 to 0.2, the most of 20 tried that pile up no residue. Over the last 20 of 200 more cycles the mean growth is 0.22 with that haste, and 0.099 without."}}, "r²SCAN+rVV10": {"outcomes": {"50 to 100 °C": "no growth of Ni, with solid NiO favoured", "125 to 150 °C": "self-limited growth", "175 to 225 °C": "self-limited growth, with solid C favoured", "250 to 525 °C": "self-limited growth", "550 to 650 °C": "self-limited growth; the precursor by itself deposits more if its residues can form Ni3C (which is unstable to its elements at 300 °C, and so stands for an impure film)"}, "°C": [100, 150, 200, 250, 300, 350, 400], "Ni in a cycle": [0, 1.2, 1.8, 4.2, 4.1, 3.8, 3.7], "Ni from the precursor alone, with no sink for its carbon": [0, 0, 0.0073, 0, 0, 0, 0.0079], "Ni from the precursor alone, if its residues can form solids, and its carbon graphite, with no barrier": [0, 0, 0.0084, 0, 4.9, 4.8, 15], "C left in broken ligands by its first dose": [7.8, 7.5, 8.3, 11, 18, 18, 18], "at_100_°C_where_the_cycles_give_no_growth": {"left_on_each_nm2": {"NO*": 9.5, "H*": 3.7, "NH*": 3.1}, "most_limiting_step": "NO* → N* + O*, in the dose and purge of H2. Its barrier on the bare face is 1.22 eV. Made ten times faster both ways, it raises the growth a few cycles later from 0.00024 to 0.0024, the most of 12 tried that pile up no residue. Over the last 20 of 200 more cycles the mean growth is 0.0026 with that haste, and 0.00024 without."}}, "optB88-vdW": {"outcomes": {"50 to 150 °C": "no growth of Ni", "175 to 250 °C": "self-limited growth, with solid C favoured", "275 to 575 °C": "self-limited growth", "600 to 650 °C": "self-limited growth; the precursor by itself deposits more if its residues can form Ni3C (which is unstable to its elements at 300 °C, and so stands for an impure film)"}, "°C": [100, 150, 200, 250, 300, 350, 400], "Ni in a cycle": [0, 0.014, 0.69, 1.8, 3.1, 3.4, 4.0], "Ni from the precursor alone, with no sink for its carbon": [0, 0, 0, 0, 0, 0, 0], "Ni from the precursor alone, if its residues can form solids, and its carbon graphite, with no barrier": [0, 0, 0, 0, 0.023, 4.1, 7.9], "earlier_cycles_that_did_grow_where_the_last_doesn't,_if_ten_or_more": {"50 °C": 13, "75 °C": 10, "100 °C": 10, "125 °C": 14, "150 °C": 13}, "C left in broken ligands by its first dose": [7.5, 9.2, 11, 12, 16, 18, 18], "at_150_°C_where_the_cycles_give_no_growth": {"left_on_each_nm2": {"NO*": 9.0, "NH*": 3.6, "N*": 1.1, "CCHCHC*": 0.15}, "most_limiting_step": "NO* → N* + O*, in the dose and purge of H2. Its barrier on the bare face is 1.30 eV. Made ten times faster both ways, it raises the growth a few cycles later from 0.014 to 0.073, the most of 7 tried that pile up no residue. Over the last 20 of 200 more cycles the mean growth is 0.087 with that haste, and 0.013 without."}}, "RPBE": {"outcomes": {"50 to 175 °C": "no growth of Ni", "200 to 650 °C": "self-limited growth"}, "°C": [100, 150, 200, 250, 300, 350, 400], "Ni in a cycle": [0.0056, 0.0095, 0.16, 0.89, 1.4, 2.1, 2.9], "Ni from the precursor alone, with no sink for its carbon": [0.0054, 0, 0, 0, 0, 0.018, 0.01], "the same if its residues can form solids": [0.0054, 0, 0, 0.013, 0, 0.028, 0.25], "Ni from the precursor alone, if its residues can form solids, and its carbon graphite, with no barrier": [0.0054, 0, 0.021, 0.036, 0.24, 1.7, 7.5], "C left in broken ligands by its first dose": [0.032, 0.86, 4.3, 4.9, 6.8, 9.4, 8.8], "at_175_°C_where_the_cycles_give_no_growth": {"left_on_each_nm2": {"NO*": 3.3, "N*": 1.1, "NH*": 0.18}, "most_limiting_step": "NO* → NO(g), in the dose and purge of NH3. Its barrier on the bare face is 1.96 eV. Made ten times faster both ways, it raises the growth a few cycles later from 0.029 to 0.075, the most of 2 tried that pile up no residue. Over the last 20 of 200 more cycles the mean growth is 0.092 with that haste, and 0.027 without."}}, "rev-vdW-DF2, if every adsorbate crowds every other": {"50 °C": "no growth of Ni, with solid Ni3N (which is unstable to its elements at 300 °C, and so stands for an impure film) favoured", "75 °C": "no growth of Ni", "100 to 175 °C": "no growth of Ni, with solid Ni3N (which is unstable to its elements at 300 °C, and so stands for an impure film) favoured", "200 °C": "no growth of Ni", "225 to 250 °C": "self-limited growth, with solid C favoured", "275 to 625 °C": "self-limited growth", "650 °C": "self-limited growth; the precursor by itself deposits more if its residues can form Ni3C (which is unstable to its elements at 300 °C, and so stands for an impure film)"}}, "one_simulated_cycle": {"about": "Cycle 3 of rev-vdW-DF2's simulation at 350 °C, on each nm². Only the largest amounts are given.", "doses": [{"dose": "NiCp(NO)", "gases_given_off_less_taken_up": {"H2(g)": 4.4, "NiCp(NO)(g)": -3.2, "NO(g)": 1.2, "CO(g)": 0.74, "CO2(g)": 0.3, "H2O(g)": 0.24, "HCN(g)": 0.19}, "left_after_its_purge": {"N*": 2.2, "CCHCCHC*": 1.2, "CCHCHC*": 1.0, "CHCCHC*": 0.64, "O*": 0.38, "CCHC*": 0.35}}, {"dose": "NH3", "gases_given_off_less_taken_up": {"H2(g)": 160, "NH3(g)": -110, "N2(g)": 47, "HCN(g)": 14, "CO(g)": 0.026}, "left_after_its_purge": {"N*": 4.5, "O*": 0.35, "CN*": 0.058}}, {"dose": "H2", "gases_given_off_less_taken_up": {"H2(g)": -6.3, "NH3(g)": 4.0, "H2O(g)": 0.35, "HCN(g)": 0.058}, "left_after_its_purge": {"N*": 0.49}}]}, "simulated_window_up_to_400_°C": {"rev-vdW-DF2": "275 to 400 °C", "r²SCAN+rVV10": "125 to 150 and 250 to 400 °C", "optB88-vdW": "275 to 400 °C", "RPBE": "200 to 400 °C", "agreement": "All have one, and share 275 to 400 °C.", "rev-vdW-DF2, if every adsorbate crowds every other": "275 to 400 °C", "what the precursor's own deposition leaves of each window if its carbon can also become graphite with no barrier": {"rev-vdW-DF2": "275 °C", "r²SCAN+rVV10": "125 to 150 and 250 °C", "optB88-vdW": "275 to 300 °C", "RPBE": "200 to 300 °C"}, "caveat": "Within rev-vdW-DF2's window, a long dose of the precursor by itself favours solid C. It might go on decomposing on that solid, which the model can't show, so a real window may end far lower.", "solids_within_a_cycle": "At 350 °C rev-vdW-DF2 favours solid C after NiCp(NO), by 0.99 eV an atom; and Ni3N (which is unstable to its elements at 300 °C, and so stands for an impure film) after NH3, by 0.05 eV an atom. The model keeps such atoms on top, for another dose to remove, so a real film may be less pure, or that solid.", "self-limited growth, without the window's other conditions": {"rev-vdW-DF2": "200 to 400 °C", "r²SCAN+rVV10": "125 to 400 °C", "optB88-vdW": "175 to 400 °C", "RPBE": "200 to 400 °C"}}}